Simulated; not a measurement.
{"formula": "MgTe", "space_group": "P6_3/mmc", "property": "point defect", "of": {"defect": "Zn on Mg's site"}, "method": {"name": "r²SCAN+rVV10 supercell at one k-point, searched from several starting structures in PBEsol, corrected for its size, and set against HSE06's band edges", "program": "VASP 6.6.1, with our DFT code for the band edges and the permittivity, and pydefect 0.10.1 for the correction", "known_error": "This sort of defect wasn't checked systematically, but donors' levels deeper than 0.1 eV were 0.4 eV from measured ones on average, and anion vacancies' 0.6 eV; formation energies were 0.5 eV off for Schottky and Frenkel pairs, nearly all in halides, and a like calculation of neutral oxygen vacancies was 0.8 eV off."}, "notes": ["Charges from +2 to −2 were calculated, in a supercell of 48 atoms whose images lie 10.8 Å apart. There, at one mean-value k-point, away from Γ, VASP relaxed 14 defect structures with PBEsol, and then, with r²SCAN+rVV10, the best at each charge that the defect held. A relaxation stops, often at its first step in the second functional, once it is predicted to gain under 4 meV more in the first or 8 meV in the second, and that gain is counted. One that runs out of steps may have up to 50 meV left. The size correction (after Kumagai and Oba) uses a static permittivity of 16.5 to 19.9 by axis.", "An electron that might trap itself beside it wasn't sought. Only the nearest neighbours are listed, so longer bonds may be left out.", "The remaining notes are on the crystal's structure and ground state.", "The gap in r²SCAN+rVV10 is typically 20 to 30% too narrow, by our tests.", "With spin–orbit coupling a gap in r²SCAN+rVV10 is usually too narrow, so it needn't be nearer the real one than the gap without."], "caution": "Some of these results are doubtful; see the notes after them.", "values": {"host_band_gap_eV": 1.51, "stable_charges": [0], "transition_levels": [], "formation_energy_with_fermi_level_at_valence_band_top_eV": {"0": 0.81, "-1": 2.75}, "formation_energy_with_fermi_level_in_mid_gap_eV": 0.81, "growth_for_these_energies": {"favours_the_defect": "most", "chemical_potentials_from_elements_at_0_K_eV": {"Zn": -0.95, "Mg": -1.88}, "in_equilibrium_with": ["solid Mg₃ZnTe₄ from Alexandria"]}}, "structure": {"cell": {"a": 4.191, "c": 6.839}, "sites": [["Mg", "2a", 0, 0, 0], ["Te", "2c", "1/3", "2/3", 0.25]], "relaxed_in": "r²SCAN+rVV10", "starting_structure": "a calculated one from the Open Quantum Materials Database"}, "ground_state": {"method": "r²SCAN+rVV10", "program": "our DFT code", "energy_above_hull_meV_per_atom": 23, "magnetic_order": "none"}, "notes_on_the_results": {"notes": ["Aligned by the mean electrostatic potential, HSE06's valence-band top lies 0.25 eV below r²SCAN+rVV10's, and its conduction-band bottom 0.09 eV below r²SCAN+rVV10's, whose gap is 1.34 eV with the supercell's settings. These values leave out spin–orbit coupling, which narrows the ground state's gap by 0.25 eV. Unless it is said below, a deep level stays put while those edges move, so its depth changes by that edge's shift.", "The defect is neutral at every Fermi level, with no level in the gap. No negative state was found to be stable in the gap (though the crossing (0/−1) lies only 0.43 eV inside the conduction band).", "At a charge of 0, it has 6 Te at 2.88 to 2.94 Å and 2 Mg at 3.40 Å, where Mg had 6 Te at 2.96 Å and 2 Mg at 3.42 Å.", "With the Fermi level at the valence-band top, the formation energy is 5.00 eV at a charge of −2. By these runs that charge is never stable, and in a larger cell the defect may not keep it.", "The remaining notes are on the crystal's structure and ground state.", "The crystal lies 23 meV per atom above another structure of this formula, a measured one (COD 1538744) in space group P6_3mc."]}, "run_times": {"this_property": ["Our DFT code, r²SCAN single point, 2 runs (4 atoms): 4 s (144 k-points) and 6 s (486 k-points) on 4 vCPUs (AMD EPYC).", "Our DFT code, r²SCAN single point with band energies, 3 runs (4 atoms): from 3 s (144 k-points, bands at 21 k-points) to 7 s (144 k-points, bands at 65 k-points) on 4 vCPUs (AMD EPYC), summing to 15 s.", "Our DFT code, HSE06 single point with band energies (4 atoms, 196 k-points, bands at 2 k-points): 23 s on 16 vCPUs (AMD EPYC).", "Our DFT code, r²SCAN DFPT Γ-point phonons, permittivity and Born charges with their ground state (4 atoms, 196 k-points, 600-point k-mesh for the density and further k-points of its own for the field's response): 49 s on 4 vCPUs (AMD EPYC).", "pydefect, finite-size charge corrections, 15 runs: 2 to 3 s each on 4 vCPUs, summing to 35 s.", "Its runs, timed or not, include those on the perfect crystal, and any on an element, but not those behind its hull of competing phases."]}}